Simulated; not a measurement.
{"subject": "Diffusion of one Mo adatom on two layers of pseudomorphic Co on Rh(111)", "series": ["Adatoms on two layers of pseudomorphic Co on Rh(111), in which the adatom changes", "Mo adatoms on Rh(111), with a pseudomorphic cap beneath them, in which the cap changes"], "method": {"PBEsol": "Plane-wave PAW in the DFT code, with a cutoff of 420 eV (the middle of a smooth one), 3 × 3 k-points centred on Γ, Gaussian smearing of 0.15 eV extrapolated to zero, and a dipole correction. Spin is collinear, with a free moment. Each site and saddle is converged to 0.03 eV/Å on DFT's own forces, and each saddle's DFT curvature along its path is negative or nearly zero, unless a doubt says otherwise. Forces had an SCF tolerance of 1e-6 eV an atom, which is looser than the default. Each energy had the default, and the program's search for lower electronic states. In a magnetic slab that search keeps the order of the slab's moments.", "r²SCAN+rVV10": "Converged in the same way at its own lattice constant (+0.2%), with a cutoff of 510 eV. PBEsol's points didn't give its barriers, so it had a search of its own, from those paths.", "RPBE": "Converged in the same way at its own lattice constant (+1.9%), with a cutoff of 420 eV. Its points began at PBEsol's, and it had no search of its own for other sites or paths.", "search": "The learned potential PET-OMat-S v1.0.0, corrected to this case's 63 PBEsol points, proposed the structures. From 10 unlike places it found 4 sites and traced 6 paths between sites, and 4 exchanges with one surface atom, of which DFT followed the lowest if it came within about 0.6 eV of the hops. Every energy here is DFT's, but which sites a saddle joins, and the stability of each point in other directions, rest on that corrected potential.", "left_out": "The energies have no zero-point or thermal part, and no spin–orbit coupling. The cell is neutral, and the surface has no defects but those named."}, "known_errors": ["No measurement on a strained, capped, alloyed or partly covered metal was compared. Against 87 measured barriers on flat faces, mostly of metals, r²SCAN+rVV10's median error is 26% (0.08 eV), more often too high than too low, which misses our mark of 20%. Between cases that share an adatom or a substrate and differ by over 0.1 eV, it has the right order in 169 of 186 pairs, with a mean error of 47% of the mean difference. The measurements have errors too, and those of different laboratories sometimes differ severalfold. On the 67 that all three have, the median errors are 25% in r²SCAN+rVV10, 26% in PBEsol and 19% in RPBE.", "Against 26 measured adsorption energies of metal atoms, nearly all on metals, r²SCAN+rVV10's median error is 26% (0.53 eV; always guessing the measured median gives 15%), and it binds too strongly in 21. That misses our mark of 10%.", "A harder search from other starts, begun on another potential, was made for 24 random cases of this sort. It changed none of 31 barriers by over 0.03 eV, and 2 more had a value in only one of the searches. Rearranged structures are only met by chance, and it met one over 0.1 eV below the usual search's lowest in 1 of those cases. In one its lowest site was 1.6 eV (20%) higher.", "In 15 random cases on flat metals, two more layers with a finer k-mesh and more vacuum changed barriers by a mean of 0.01 eV (2% of their mean size) and at most 0.03 eV, and adsorption energies by a mean of 0.04 eV (1% or less of their mean size) and at most 0.14 eV. In 1 case the larger cell gave no barrier. In one more the two cells' lowest sites were unlike structures, 2.8 eV apart.", "In 11 random cases on flat metals, a wider cell changed barriers by a mean of 0.01 eV (3% of their mean size) and at most 0.07 eV, and adsorption energies by a mean of 0.04 eV (1% of their mean size) and at most 0.11 eV. In one more the two cells' lowest sites were unlike structures, 1.1 eV apart."], "meanings": "An adsorption energy is from the clean slab and the free atom, and is negative where the atom binds. A barrier for hopping is the highest saddle on the lowest route that was found from the adatom's lowest site to a copy of it, less that site's energy. A structure counts as rearranged, and not as a site, if an atom of the slab has left its place, or if the adatom lies over 2 Å below where it would touch the slab from above (by covalent radii). In an exchange the adatom takes a surface atom's place, and that atom becomes the adatom. Its barrier also counts from the lowest site.", "doubts": ["Some of these results are doubtful; see the notes after them."], "energies_eV": {"barrier for hopping, in the easiest direction": {"PBEsol": 0.671, "r²SCAN+rVV10": 0.545, "RPBE": 0.582}, "barrier for exchange with a surface atom": {"PBEsol": 0.571, "r²SCAN+rVV10": 0.416, "RPBE": 0.49}, "adsorption energy": {"PBEsol": -5.78, "r²SCAN+rVV10": -3.814, "RPBE": -3.938}}, "agreement_between_methods": ["The barrier for hopping spans 0.126 eV among these 3 methods, or 21% of their mean size.", "The adsorption energy spans 1.966 eV among these 3 methods, or 44% of their mean size.", "Of the easiest hop and exchange, exchange is lower in PBEsol, r²SCAN+rVV10 and RPBE.", "They agree on the sign of each energy that more than one of them gives."], "rates_per_second": {"about": "At 25, 100, 250 and 400 °C, for crossing one copy of that saddle from the site that its barrier counts from, by transition-state theory with no tunnelling or recrossing. Every method takes PBEsol's prefactors, which treat the adatom alone, on a held slab, as a quantum harmonic oscillator. The prefactors haven't been checked against measurements, and an error of 0.1 eV in a barrier changes a rate 49-fold at 25 °C and 5.6-fold at 400 °C.", "hopping, in the easiest direction": {"prefactor": "4.1e12, 4.1e12, 4.1e12, 4.1e12 (from vibrations of 4.5, 4.5 and 5.1 THz at the site, and 4.9 and 5.2 THz across the saddle)", "PBEsol": "1.9e1, 3.5e3, 1.4e6, 3.8e7", "r²SCAN+rVV10": "2.5e3, 1.8e5, 2.3e7, 3.4e8", "RPBE": "6.0e2, 5.6e4, 1.0e7, 1.8e8", "fastest_over_slowest": "1.3e2, 50, 16, 8.8"}, "exchange with a surface atom": {"prefactor": "4.1e12, 4.1e12, 4.1e12, 4.1e12 (assumed to be that for hopping in the easiest direction, so these rates may be tenfold off or more)", "PBEsol": "9.2e2, 7.9e4, 1.3e7, 2.2e8", "r²SCAN+rVV10": "3.8e5, 9.9e6, 4.0e8, 3.1e9", "RPBE": "2.1e4, 9.9e5, 7.8e7, 8.7e8", "fastest_over_slowest": "4.2e2, 1.2e2, 31, 14"}}, "routes_in_PBEsol": {"barrier for hopping, in the easiest direction": "Routes of this height span the whole plane. On the corrected potential one of them has 4 moves, of 1.6, 1.6, 1.6 and 1.6 Å, and advances by (-1.3, 2.3) Å.", "barrier for exchange with a surface atom": "On the corrected potential the Co atom that is pushed out ends 2.8 Å from where the adatom was."}, "sites_and_saddles_in_PBEsol": {"lowest site": {"place": "an hcp hollow (above an atom of the second layer)", "nearest_neighbours_A": "3 Co at 2.21, 1 Co at 2.50", "height_over_the_clean_slab's_outermost_atom_A": 0.83, "most_displaced_atom_of_the_slab": "Co, by 0.48 Å", "adatom's_Bader_charge_e": 0.46, "adatom's_Hirshfeld_moment_muB_along_the_top_layer's": -0.78, "change_in_the_work_function_eV": -0.12, "atoms_around_the_adatom_A": "Mo 0.00 0.00 0.00; Co 0.00 -2.02 -0.90; Co -1.75 1.01 -0.90; Co 1.75 1.01 -0.90; Co 0.00 0.00 -2.50; Co 2.62 -1.51 -0.79; Co 0.00 3.03 -0.79; Co -2.62 -1.51 -0.79; Co 1.30 2.44 -2.66; Co 2.76 -0.10 -2.67; Co -1.30 2.44 -2.66; Co 1.47 -2.35 -2.67; Co -2.77 -0.10 -2.67; Co -1.47 -2.35 -2.67"}, "saddle of the hop": {"energy_over_the_lowest_site_eV": 0.671, "place": "0.2 Å from a bridge", "nearest_neighbours_A": "2 Co at 2.13, 1 Co at 2.41", "height_over_the_clean_slab's_outermost_atom_A": 0.97, "most_displaced_atom_of_the_slab": "Co, by 0.51 Å", "adatom's_Bader_charge_e": 0.4, "adatom's_Hirshfeld_moment_muB_along_the_top_layer's": -0.85, "change_in_the_work_function_eV": -0.24, "adatom's_rough_share_of_the_motion_along_the_path": 0.63, "atoms_around_the_adatom_A": "Mo 0.00 0.00 0.00; Co -0.79 1.65 -1.08; Co 1.04 -1.51 -1.08; Co -1.94 -1.12 -0.88; Co 2.13 1.23 -0.94; Co 0.76 0.44 -2.68; Co -1.89 0.37 -2.76; Co -0.62 -1.82 -2.76; Co -3.21 1.26 -0.95; Co -0.51 -3.41 -0.95; Co 0.85 3.62 -0.95; Co 3.56 -1.07 -0.95; Co -0.38 3.00 -2.84; Co 2.41 -1.83 -2.84"}, "saddle of the exchange": {"energy_over_the_lowest_site_eV": 0.571, "nearest_neighbours_A": "1 Co at 2.22, 1 Co at 2.31, 1 Co at 2.36, 1 Co at 2.45, 1 Co at 2.58, 2 Co at 2.59", "height_over_the_clean_slab's_outermost_atom_A": 0.07, "most_displaced_atom_of_the_slab": "Co, by 1.82 Å, with its neighbours 1 Co at 2.10, 1 Co at 2.18, 1 Mo at 2.22 Å", "adatom's_Bader_charge_e": 0.42, "adatom's_Hirshfeld_moment_muB_along_the_top_layer's": -0.62, "change_in_the_work_function_eV": 0.18, "adatom's_rough_share_of_the_motion_along_the_path": 0.14, "atoms_around_the_adatom_A": "Mo 0.00 0.00 0.00; Co 0.44 -2.10 0.56; Co 0.35 1.21 -1.93; Co -1.18 2.05 -0.07; Co -1.10 -1.20 -1.83; Co 1.63 2.00 -0.05; Co -2.56 -0.38 -0.02; Co 1.48 -1.19 -1.76; Co 2.91 -0.42 -0.01; Co -1.54 -2.78 -0.04; Co -2.44 1.12 -1.86; Co 2.91 1.09 -1.84; Co 2.22 -3.00 -0.07; Co 0.25 -3.41 -1.75; Rh -1.09 0.36 -3.93; Co -1.03 3.49 -1.92"}, "end of the exchange": {"nearest_neighbours_A": "1 Co at 2.26, 1 Co at 2.37, 1 Co at 2.38, 2 Co at 2.49, 1 Co at 2.54", "height_over_the_clean_slab's_outermost_atom_A": -0.01, "most_displaced_atom_of_the_slab": "Co, by 1.98 Å, with its neighbours 2 Co at 2.19, 1 Mo at 2.26 Å", "place": "in the place of the atom that it pushed out", "adatom's_Bader_charge_e": 0.46, "adatom's_Hirshfeld_moment_muB_along_the_top_layer's": -0.66, "change_in_the_work_function_eV": 0.1, "atoms_around_the_adatom_A": "Mo 0.00 0.00 0.00; Co 1.77 -1.01 0.97; Co -1.12 -1.05 -1.81; Co 0.35 1.50 -1.81; Co -2.48 -0.15 0.03; Co -1.10 2.23 0.03; Co 1.68 -0.96 -1.65; Co -1.12 -2.54 0.06; Co 1.64 2.24 0.06; Co -2.40 1.39 -1.77; Co 1.59 -2.95 -0.03; Co 3.37 0.11 -0.03; Co 0.16 -3.25 -1.80; Co 2.89 1.50 -1.81; Rh -1.06 0.61 -3.85; Rh 0.28 -1.69 -3.83"}, "other site 1": {"energy_over_the_lowest_site_eV": 0.0, "place": "an hcp hollow (above an atom of the second layer)", "nearest_neighbours_A": "3 Co at 2.21, 1 Co at 2.50", "height_over_the_clean_slab's_outermost_atom_A": 0.83, "most_displaced_atom_of_the_slab": "Co, by 0.48 Å", "adatom's_Bader_charge_e": 0.46, "adatom's_Hirshfeld_moment_muB_along_the_top_layer's": -0.78, "change_in_the_work_function_eV": -0.12, "atoms_around_the_adatom_A": "Mo 0.00 0.00 0.00; Co -1.75 1.01 -0.90; Co 0.00 -2.02 -0.90; Co 1.75 1.01 -0.90; Co 0.00 0.00 -2.50; Co 0.00 3.02 -0.79; Co -2.62 -1.51 -0.79; Co 2.62 -1.51 -0.79; Co -2.76 -0.10 -2.67; Co -1.47 -2.35 -2.67; Co -1.30 2.45 -2.67; Co 1.47 -2.35 -2.67; Co 1.30 2.44 -2.67; Co 2.77 -0.10 -2.67"}, "other site 2": {"energy_over_the_lowest_site_eV": 0.37, "place": "an fcc hollow (above no atom of the second layer)", "nearest_neighbours_A": "3 Co at 2.17", "height_over_the_clean_slab's_outermost_atom_A": 0.6, "most_displaced_atom_of_the_slab": "Co, by 0.55 Å", "adatom's_Bader_charge_e": 0.49, "adatom's_Hirshfeld_moment_muB_along_the_top_layer's": -0.61, "change_in_the_work_function_eV": 0.0, "atoms_around_the_adatom_A": "Mo 0.00 0.00 0.00; Co -1.81 -1.04 -0.58; Co 1.81 -1.04 -0.58; Co 0.00 2.09 -0.58; Co -1.29 0.75 -2.31; Co 1.30 0.75 -2.31; Co 0.00 -1.50 -2.31; Co 0.00 -3.06 -0.55; Co -2.65 1.53 -0.55; Co 2.65 1.53 -0.55; Co 0.00 3.23 -2.49; Co 2.80 -1.62 -2.49; Co -2.80 -1.62 -2.49"}}, "in_the_other_searches": {"r²SCAN+rVV10": {"lowest site": {"place": "an hcp hollow (above an atom of the second layer)", "nearest_neighbours_A": "3 Co at 2.30, 1 Co at 2.60", "size_of_the_adatom's_moment_muB": 1.94}, "saddle of the easiest hop": {"nearest_neighbours_A": "1 Co at 2.22, 1 Co at 2.27, 1 Co at 2.43", "size_of_the_adatom's_moment_muB": 1.94}}}, "clean_surface": {"work_function_eV": {"PBEsol": 4.7, "r²SCAN+rVV10": 4.44, "RPBE": 4.33}, "top_layer's_d_band_centre_from_the_Fermi_level_eV": {"PBEsol": {"Co": -1.29}}, "largest_Hirshfeld_moment_of_an_atom_muB": {"PBEsol": 1.82, "r²SCAN+rVV10": 1.99, "RPBE": 1.86}}, "free_atom": {"moment_muB": {"PBEsol": 6.0, "r²SCAN+rVV10": 6.0, "RPBE": 6.0}}, "notes_on_the_results": {"doubts": ["The separate search in r²SCAN+rVV10 gave a lower barrier for hopping in the easiest direction. Its saddle isn't quite PBEsol's, so the difference may be a missed path's, and not the functional's.", "The separate search in r²SCAN+rVV10 gave a lower barrier for exchange with a surface atom. Its saddle isn't quite PBEsol's, so the difference may be a missed path's, and not the functional's.", "At the lowest site the atom lies at least partly within the top layer, so it is no ordinary adatom, and a hop's barrier includes its climb out.", "The methods give the adatom unlike spins at its lowest site, with 0.8 μB in PBEsol, 1.9 μB in r²SCAN+rVV10 and 1.1 μB in RPBE."]}, "run_times": ["r²SCAN+rVV10 relaxation of a bulk metal in the DFT code (1 atoms): 9 s on 8 vCPUs (AMD EPYC).", "r²SCAN+rVV10 relaxation of a clean slab (80 atoms): 4,123 s on 16 vCPUs (Intel Xeon).", "PBEsol relaxation of a bulk metal in the DFT code (1 atoms): 8 s on 8 vCPUs (AMD EPYC).", "PBEsol relaxation of a clean slab, 2 runs (80 atoms): 72 to 281 s each on 16 vCPUs (AMD EPYC).", "search for sites and paths on the learned potential PET-OMat-S v1.0.0 (81 atoms): 197 s on 8 vCPUs (AMD EPYC).", "PBEsol single points that steer the search in the DFT code, 12 runs (81 atoms): 200 to 844 s each on 16 vCPUs (AMD EPYC, AMD EPYC 9755, Intel Xeon, Intel Xeon 6975P-C, Intel Xeon Platinum 8488C).", "search for sites and paths on the learned potential PET-OMat-S v1.0.0, corrected to the DFT points so far, 13 runs (81 atoms): 189 to 1,746 s each on 8 vCPUs (AMD EPYC, Intel Xeon).", "PBEsol points that settle a minimum, and its search for lower states, in the DFT code, 4 runs (81 atoms): 398 to 1,029 s each on 16 vCPUs (AMD EPYC, Intel Xeon).", "PBEsol points that settle a saddle, and its search for lower states, in the DFT code, 8 runs (81 atoms): 583 to 1,079 s each on 16 vCPUs (AMD EPYC, Intel Xeon, Intel Xeon 6975P-C, Intel Xeon Platinum 8488C).", "PBEsol single point of a clean slab, with the search for lower states, in the DFT code (80 atoms): 260 s on 16 vCPUs (AMD EPYC).", "PBEsol states of a free atom in the DFT code (1 atoms): 10 s on 8 vCPUs (AMD EPYC).", "PBEsol single points for the adatom's vibrations in the DFT code, 3 runs (81 atoms): 605 to 994 s each on 16 vCPUs (AMD EPYC 9755, Intel Xeon).", "r²SCAN+rVV10 single point of a clean slab, with the search for lower states, in the DFT code (80 atoms): 546 s on 16 vCPUs (AMD EPYC).", "r²SCAN+rVV10 states of a free atom in the DFT code (1 atoms): 32 s on 8 vCPUs (AMD EPYC).", "r²SCAN+rVV10 points that settle a minimum, and its search for lower states, in the DFT code (81 atoms): 4,349 s on 16 vCPUs (Intel Xeon).", "r²SCAN+rVV10 points that settle a saddle, and its search for lower states, in the DFT code, 2 runs (81 atoms): 1,333 to 12,942 s each on 16 vCPUs (AMD EPYC, Intel Xeon).", "r²SCAN+rVV10 points that settle a saddle, and its search for lower states, in the DFT code, 29 runs (81 atoms): 83 to 400 s each on one H100.", "r²SCAN+rVV10 single points that steer the search in the DFT code, 51 runs (81 atoms): 25 to 81 s each on one H100.", "r²SCAN+rVV10 points that settle a minimum, and its search for lower states, in the DFT code, 7 runs (81 atoms): 90 to 137 s each on one H100.", "search for sites and paths on the learned potential PET-OMat-S v1.0.0, corrected to the DFT points so far, 20 runs (81 atoms): 413 to 1,078 s each on 16 vCPUs (AMD EPYC, Intel Xeon).", "RPBE relaxation of a bulk metal in the DFT code (1 atoms): 8 s on 8 vCPUs (AMD EPYC).", "RPBE relaxation of a clean slab, 2 runs (80 atoms): 80 to 315 s each on 16 vCPUs (AMD EPYC).", "RPBE single point of a clean slab, with the search for lower states, in the DFT code (80 atoms): 372 s on 16 vCPUs (Intel Xeon).", "RPBE states of a free atom in the DFT code (1 atoms): 9 s on 8 vCPUs (AMD EPYC).", "RPBE points that settle a minimum, and its search for lower states, in the DFT code (81 atoms): 930 s on 16 vCPUs (Intel Xeon Platinum 8488C).", "RPBE points that settle a saddle, and its search for lower states, in the DFT code, 4 runs (81 atoms): 782 to 2,417 s each on 16 vCPUs (AMD EPYC, AMD EPYC 9755, Intel Xeon).", "PBEsol points that settle a minimum, and its search for lower states, in the DFT code (81 atoms): 48 s on one H100.", "PBEsol single points for the adatom's vibrations in the DFT code (81 atoms): 35 s on one H100.", "RPBE points that settle a saddle, and its search for lower states, in the DFT code (81 atoms): 78 s on one H100.", "RPBE points that settle a minimum, and its search for lower states, in the DFT code (81 atoms): 53 s on one H100."]}